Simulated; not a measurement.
{"formula": "Zr5FeBi2", "space_group": "Pbam", "property": "plasma frequency and Fermi velocity", "method": {"name": "r²SCAN", "program": "The DFT code and BoltzTraP2 26.3.1", "known_error": "In our tests on 28 metals, its plasma frequencies missed the measured ones by 13% in the median and were mostly too high, most of all in the magnets Fe and FeSn, at 1.7 and 2.6 times the measured."}, "notes": ["BoltzTraP2 interpolated the bands from 693 irreducible k-points. The sums over the Fermi surface are at 300 K, without spin–orbit coupling. The plasma frequency is Drude's, unscreened. All electrons are taken to have one mean free path λ, which isn't calculated. Correlations that make electrons heavier are left out.", "These are the figures of the magnetic order that is given, and can change much with that order.", "The remaining notes are on the crystal's structure and ground state.", "r²SCAN puts the magnetic metals Cr, Fe and Co too low in energy beside many of their compounds, so one that has been made can seem unstable, most of all where that element is among its competing phases.", "r²SCAN can give a metal moments that are too large, or that the real one lacks, and can choose the wrong order."], "values": {"plasma_frequency_eV": 1.95, "rms_fermi_velocity_1e5_m_per_s": 2.41, "resistivity_times_mean_free_path_1e-16_ohm_m2": 33.8, "lowest_plasma_frequency_eV": 1.85, "highest_plasma_frequency_eV": 2.08, "resistivity_times_mean_free_path_along_best_axis_1e-16_ohm_m2": 30.8, "resistivity_times_mean_free_path_along_worst_axis_1e-16_ohm_m2": 36.5, "spin_polarisation_of_current_percent": 27}, "structure": {"cell": {"a": 7.38, "b": 11.731, "c": 4.178}, "sites": [["Zr", "2a", 0, 0, 0], ["Zr", "4g", 0.1324, 0.3142, 0], ["Zr", "4h", 0.1846, 0.5653, 0.5], ["Fe", "2c", 0, 0.5, 0], ["Bi", "4h", 0.0724, 0.8222, 0.5]], "relaxed_in": "r²SCAN", "starting_structure": "a calculated one from the Alexandria database"}, "ground_state": {"method": "r²SCAN", "program": "dft", "energy_above_hull_meV_per_atom": 90, "magnetic_order": "ferrimagnetic"}, "notes_on_the_results": {"notes": ["The plasma frequency is 2.08 eV along c, 1.93 along b and 1.85 along a, with a root mean square of 1.95.", "The resistivity times λ is 30.8 × 10⁻¹⁶ Ω m² along c, 34.7 along b and 36.5 along a, with a harmonic mean of 33.8.", "The mean plasma frequency is 1.56 eV for the majority spin and 1.18 eV for the minority spin, which add in squares. In these sums the two spins have 0.25 and 0.32 states per eV and atom, with root-mean-square velocities of 2.89 and 1.95 × 10⁵ m/s. With one relaxation time, the current's spin polarisation is 27%, in favour of the majority spin."]}, "run_times": {"this_property": ["r²SCAN single point with band energies, 8 runs (16 atoms, 240 k-points, spin-polarised): from 60 s (bands at 48 k-points) to 3.3 min (bands at 320 k-points) on 16 vCPUs (Intel Xeon), summing to 15 min.", "BoltzTraP2, band interpolation and Boltzmann transport, 4 runs (16 atoms): from 3 s (19 bands, 48 irreducible k-points) to 7 s (21 bands, 693 irreducible k-points) on 4 vCPUs (AMD EPYC), summing to 18 s.", "Together these used 4.1 vCPU-hours."]}}